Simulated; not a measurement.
{"property": "hyperfine couplings of a paramagnetic defect, as ESR and ENDOR would see them", "host": "wurtzite AlN", "formula": "AlN", "defect": "Ca on a site of Al next to Y on a site of Al", "symbol": "Ca_Al–Y_Al", "charge": 1, "spin_S": "1", "method": "Every coupling is calculated by DFT, and not measured, in the plane-wave PAW program VASP 6.6.1 (a patched build), with the tensors as in Szász, Hornos, Marsman and Gali (Phys. Rev. B 88, 075202). Each is under its method's name: the screened hybrid HSE06; DD-PBE0, an unscreened hybrid with a share of 1/ε∞ = 0.236 of exact exchange (with ε∞ from r²SCAN in our DFT code); the meta-GGA r²SCAN; or the GGA PBEsol. With less exact exchange a trapped carrier tends to spread further. The cell has 160 sites, on r²SCAN's lattice from our DFT code, with the Γ point alone, a cutoff of 400 eV and the PAW files Al_GW, Ca_sv_GW, N and Y_sv. The starting structure and the spin came from an earlier search over sites, shapes and spins, in r²SCAN and HSE06 in our DFT code. HSE06 relaxed it at that spin, aiming at forces under 0.05 eV/Å. Each method was then made self-consistent at that one structure and spin, from HSE06's orbitals. To show the one k-point's error, which is probably smaller in the hybrids, PBEsol was also run on a 2×2×2 Monkhorst–Pack mesh. The contact term includes VASP's perturbative term for the core's polarisation at N, which VASP finds with a GGA's potential in every method. It leaves out the frozen core's polarisation at Al, Ca and Y. No zero-field splitting is given, since this method can't give one for spins on heavier atoms or on separate anions. The calculation is scalar-relativistic, with no spin–orbit coupling, and so has no g shift and no orbital term. It has no vibrations either. Nuclear spins, moments and abundances are from EasySpin's table, after Stone (IAEA INDC(NDS)-0658 and 0650).", "lab_check": "For nuclei other than transition-metal guests' own, the method passed its check against 73 measured couplings of 45 centres: HSE06's median error in a coupling's size was 7%, with 65 within 30%. DD-PBE0's was 7%, r²SCAN's 10% and PBEsol's 19%. HSE06's median error in 16 measured quadrupole couplings' sizes was 8%, and 58 of 71 centres had the point group of their source's model. Signs weren't checked, and many of the measured values were read from abstracts or from others' tables. Another 8 measured centres have no finished calculation.", "known_error": "In tests in HSE06 on a few centres, the largest coupling of the atom with the most spin changed by up to 7% in a cell twice as large (5 centres, in SiC, AlN, Si₃N₄ and HfO₂), by up to 3% with a higher cutoff and finer grids (9 centres), and by under 1% when relaxed further (10). In the first two of those tests, weaker couplings changed by up to 11% and 6%. All of those were at the Γ point. For five more centres in smaller cells of InGaZnO₄, In₂O₃ and ZnO, three of them at a mean-value point, the higher cutoff and finer grids changed none by over 4%. In narrower gaps the spin reaches further, and the errors are larger: for Se⁺ in Si, in PBEsol, 512 sites on a mesh changed the nearest Si's coupling by about 20%, and a weaker one by over a factor of two. Each PAW file was tested on a few small radicals or free ions, against all-electron X2C in PySCF in the same functional, with the coupling's operator by our own code. Each isotope below has VASP's error in a for the worst test with s-like spin, and for the worst with pure p or d spin, whose a comes from polarisation alone, where there was such a test. Those errors are percentages of the all-electron HSE06 value, and a positive one lies on the side away from zero. With p or d spin, much of r²SCAN's and PBEsol's difference from HSE06 in a is this error in the core's treatment, so b and the atoms' spins compare the functionals more fairly. The field gradients weren't tested in that way. Quadrupole couplings of B, Zn, Ga, Ge and In may be somewhat off. Searching 61 defects again, with three times the random moves, found a lower state at 7 of their 183 stable charges (4%).", "definitions": "Couplings are for H = S·A·I, with the state's whole spin S, and include the sign of the isotope's magnetic moment. The isotropic part a is the contact term. The axial part b is half of the dipolar principal value of largest size, so an axial tensor has a + 2b along its axis and a − b across it. At g = 2, 28.0 MHz splits a line by 1 mT. Vzz is the electric field gradient's principal value of largest size, and η is |Vxx − Vyy|/|Vzz|. In the methods other than HSE06, b and Vzz are from the principal values whose axes lie nearest to HSE06's. An atom's spin is the net spin, in electrons, of all the space that is nearer to it than to any other atom, so a vacancy's is shared among its neighbours. The parts by angular momentum are those within its PAW sphere, which misses much of a diffuse orbital and can take in some of a neighbour's. Places are in Å from the defect's middle. They and the axes are in the Cartesian frame of the primitive cell below. A small v is a vacancy.", "notes": ["The quadrupole coupling of Al may be somewhat too small, through its PAW file."], "structure_in_HSE06": {"in_words": "One Y lies on a 4-fold site of Al, with 5 N at 2.13 to 2.96 Å. One Ca lies 0.30 Å from a 4-fold site of Al, with 5 N at 2.19 to 2.69 Å. Those two atoms are 3.28 Å apart.", "atoms_as_element_x_y_z_spin": ["Y 0.83 0.49 1.33 0.00", "Ca -0.83 -0.49 -1.33 0.10", "N -0.97 -0.56 0.87 0.01", "N 2.63 -0.56 0.74 0.00", "N 0.83 2.57 0.74 0.00", "N 1.04 0.61 -1.63 0.03", "N 0.83 0.48 3.53 0.00", "N -2.64 0.69 -1.79 0.75", "N -0.73 -2.65 -1.79 0.75"]}, "spin_on_all_atoms_by_element": {"HSE06": {"Al": -0.01, "Ca": 0.1, "N": 1.91, "Y": 0.0}, "DD-PBE0": {"Al": -0.01, "Ca": 0.1, "N": 1.91, "Y": 0.0}, "r²SCAN": {"Al": -0.01, "Ca": 0.1, "N": 1.91, "Y": 0.0}, "PBEsol": {"Al": 0.03, "Ca": 0.09, "N": 1.87, "Y": 0.01}, "PBEsol on the mesh": {"Al": 0.03, "Ca": 0.09, "N": 1.87, "Y": 0.01}}, "isotopes": {"⁴³Ca": {"I": "7/2", "γ/2π_MHz/T": -2.869, "Q_barn": -0.0408, "natural_abundance_percent": 0.135, "tests_on_radicals": {"with s-like spin": {"all_electron_a_in_HSE06_MHz": -299, "VASP's_error_percent": {"HSE06": 2, "r²SCAN": 3, "PBEsol": 3}}, "VASP's_error_in_b_in_HSE06_percent": -3}}, "⁸⁹Y": {"I": "1/2", "γ/2π_MHz/T": -2.095, "natural_abundance_percent": 100.0, "tests_on_radicals": {"with pure d spin": "none", "with s-like spin": {"all_electron_a_in_HSE06_MHz": -782, "VASP's_error_percent": {"HSE06": 3, "r²SCAN": 4, "PBEsol": 3}}, "VASP's_error_in_b_in_HSE06_percent": 8}}, "¹⁴N": {"I": "1", "γ/2π_MHz/T": 3.078, "Q_barn": 0.02044, "natural_abundance_percent": 99.632, "tests_on_radicals": {"with s-like spin": {"all_electron_a_in_HSE06_MHz": 127, "VASP's_error_percent": {"HSE06": 2, "r²SCAN": 13, "PBEsol": 5}}, "with pure p spin": {"all_electron_a_in_HSE06_MHz": 26.2, "VASP's_error_percent": {"HSE06": 6, "r²SCAN": 67, "PBEsol": 22}}, "VASP's_error_in_b_in_HSE06_percent": 3}}, "²⁷Al": {"I": "5/2", "γ/2π_MHz/T": 11.103, "Q_barn": 0.1466, "natural_abundance_percent": 100.0, "tests_on_radicals": {"with s-like spin": {"all_electron_a_in_HSE06_MHz": 640, "VASP's_error_percent": {"HSE06": -1, "r²SCAN": -5, "PBEsol": 0}}, "with pure p spin": {"all_electron_a_in_HSE06_MHz": -118, "VASP's_error_percent": {"HSE06": 4, "r²SCAN": 11, "PBEsol": -4}}, "VASP's_error_in_b_in_HSE06_percent": 0}}}, "about_the_shells": "No symmetry was imposed on the runs. The approximate point group has those of the crystal's operations that keep the nearby atoms within 0.07 Å (0.2 Å in a flexible network, if its bonds match), and the main spins and their couplings within 15%, in HSE06 or on a mesh if one was run. Spins and tensors are averaged over it, since the supercell and its k-point often have less symmetry than the defect. Where they split like nuclei by more than that, the group found is too low. A shell is the nuclei of one element that lie about as far from the defect's middle and whose principal values match within about 5% of the largest, by symmetry or by chance. Its values are their mean, and its place, neighbours and axis are those of one of them. Only the defect's own atoms, those with the most spin and the most strongly coupled are given, and none that lies nearly as close to the defect's image in the next cell. The values are for one frozen structure, whose spin can be gathered on fewer atoms than ESR finds. A real centre that hops or tunnels between like distortions shows their average, and one on another of the host's sites may differ.", "approximate_point_group": "Cs", "shells": [{"nucleus": "⁴³Ca", "count": 1, "role": "the defect's own", "place_Å": "-0.83 -0.49 -1.33", "from_the_nearest_atom_with_the_most_spin_Å": 2.21, "neighbours": "5 N at 2.19 to 2.69 Å", "spin_on_each_atom": {"HSE06": 0.099, "DD-PBE0": 0.099, "r²SCAN": 0.097, "PBEsol": 0.09, "PBEsol on the mesh": 0.087}, "spin_in_its_sphere_in_HSE06": {"s": 0.016, "p": 0.023, "d": 0.07}, "isotropic_a_MHz": {"HSE06": -23.1, "DD-PBE0": -22.7, "r²SCAN": -14.7, "PBEsol": 1.47, "PBEsol on the mesh": -0.46}, "axial_b_MHz": {"HSE06": -3.99, "DD-PBE0": -3.99, "r²SCAN": -3.74, "PBEsol": -3.45, "PBEsol on the mesh": -3.54}, "principal_values_in_HSE06_MHz": [-31.1, -22.2, -16.0], "axis_of_b_in_HSE06": "-0.50 0.87 0.00", "quadrupole_coupling_eQVzz/h_MHz": {"HSE06": -3.96, "DD-PBE0": -3.95, "r²SCAN": -3.34, "PBEsol": -2.64, "PBEsol on the mesh": -2.71}, "η_in_HSE06": 0.97}, {"nucleus": "⁸⁹Y", "count": 1, "role": "the defect's own", "place_Å": "0.83 0.49 1.33", "from_the_nearest_atom_with_the_most_spin_Å": 4.67, "neighbours": "5 N at 2.13 to 2.96 Å", "spin_on_each_atom": {"HSE06": 0.0, "DD-PBE0": 0.0, "r²SCAN": 0.001, "PBEsol": 0.008, "PBEsol on the mesh": 0.009}, "spin_in_its_sphere_in_HSE06": {"p": 0.001}, "isotropic_a_MHz": {"HSE06": 0.14, "DD-PBE0": 0.11, "r²SCAN": 0.19, "PBEsol": 0.95, "PBEsol on the mesh": 0.03}, "axial_b_MHz": {"HSE06": -0.06, "DD-PBE0": -0.06, "r²SCAN": -0.21, "PBEsol": -1.05, "PBEsol on the mesh": -1.17}, "principal_values_in_HSE06_MHz": [0.22, 0.18, 0.03], "axis_of_b_in_HSE06": "0.82 0.48 -0.31"}, {"nucleus": "¹⁴N", "count": 2, "role": "the one with the most spin in HSE06", "place_Å": "-0.73 -2.65 -1.79", "neighbours": "3 Al at 1.90 to 1.95 Å and 1 Ca at 2.21 Å", "spin_on_each_atom": {"HSE06": 0.754, "DD-PBE0": 0.751, "r²SCAN": 0.693, "PBEsol": 0.545, "PBEsol on the mesh": 0.542}, "spin_in_its_sphere_in_HSE06": {"s": 0.018, "p": 0.495}, "isotropic_a_MHz": {"HSE06": 12.0, "DD-PBE0": 11.7, "r²SCAN": 21.5, "PBEsol": 7.75, "PBEsol on the mesh": 7.6}, "core's_part_of_a_in_HSE06_MHz": -17.8, "axial_b_MHz": {"HSE06": 17.9, "DD-PBE0": 17.8, "r²SCAN": 16.8, "PBEsol": 12.8, "PBEsol on the mesh": 12.7}, "principal_values_in_HSE06_MHz": [47.7, -5.9, -5.83], "axis_of_b_in_HSE06": "0.00 0.95 0.32", "quadrupole_coupling_eQVzz/h_MHz": {"HSE06": 5.13, "DD-PBE0": 5.11, "r²SCAN": 4.61, "PBEsol": 3.28, "PBEsol on the mesh": 3.22}, "η_in_HSE06": 0.03}, {"nucleus": "²⁷Al", "count": 2, "place_Å": "-3.96 -0.44 -1.01", "from_the_nearest_atom_with_the_most_spin_Å": 1.9, "neighbours": "4 N at 1.85 to 1.90 Å", "spin_on_each_atom": {"HSE06": -0.005, "DD-PBE0": -0.005, "r²SCAN": -0.006, "PBEsol": -0.002, "PBEsol on the mesh": -0.002}, "spin_in_its_sphere_in_HSE06": {"s": -0.003, "p": -0.006, "d": 0.003}, "isotropic_a_MHz": {"HSE06": -14.1, "DD-PBE0": -14.0, "r²SCAN": -13.1, "PBEsol": -9.48, "PBEsol on the mesh": -9.53}, "axial_b_MHz": {"HSE06": 0.38, "DD-PBE0": 0.38, "r²SCAN": 0.25, "PBEsol": 0.22, "PBEsol on the mesh": 0.21}, "principal_values_in_HSE06_MHz": [-14.6, -14.3, -13.3], "axis_of_b_in_HSE06": "0.77 0.50 -0.40", "quadrupole_coupling_eQVzz/h_MHz": {"HSE06": 6.62, "DD-PBE0": 6.61, "r²SCAN": 5.9, "PBEsol": 5.16, "PBEsol on the mesh": 5.12}, "η_in_HSE06": 0.65}, {"nucleus": "²⁷Al", "count": 2, "place_Å": "-2.30 2.40 -1.02", "from_the_nearest_atom_with_the_most_spin_Å": 1.9, "neighbours": "4 N at 1.86 to 1.90 Å", "spin_on_each_atom": {"HSE06": -0.004, "DD-PBE0": -0.004, "r²SCAN": -0.006, "PBEsol": -0.001, "PBEsol on the mesh": -0.001}, "spin_in_its_sphere_in_HSE06": {"s": -0.003, "p": -0.006, "d": 0.003}, "isotropic_a_MHz": {"HSE06": -13.6, "DD-PBE0": -13.5, "r²SCAN": -12.8, "PBEsol": -9.17, "PBEsol on the mesh": -9.35}, "axial_b_MHz": {"HSE06": 0.46, "DD-PBE0": 0.46, "r²SCAN": 0.32, "PBEsol": 0.26, "PBEsol on the mesh": 0.26}, "principal_values_in_HSE06_MHz": [-14.2, -13.9, -12.7], "axis_of_b_in_HSE06": "0.14 0.93 0.35", "quadrupole_coupling_eQVzz/h_MHz": {"HSE06": 6.62, "DD-PBE0": 6.61, "r²SCAN": 5.9, "PBEsol": 5.17, "PBEsol on the mesh": 5.1}, "η_in_HSE06": 0.49}, {"nucleus": "²⁷Al", "count": 2, "place_Å": "-0.72 -2.30 -3.71", "from_the_nearest_atom_with_the_most_spin_Å": 1.95, "neighbours": "4 N at 1.85 to 1.95 Å", "spin_on_each_atom": {"HSE06": -0.001, "DD-PBE0": -0.001, "r²SCAN": -0.002, "PBEsol": 0.002, "PBEsol on the mesh": 0.002}, "spin_in_its_sphere_in_HSE06": {"s": -0.002, "p": -0.005, "d": 0.003}, "isotropic_a_MHz": {"HSE06": -10.5, "DD-PBE0": -10.5, "r²SCAN": -10.4, "PBEsol": -7.45, "PBEsol on the mesh": -7.41}, "axial_b_MHz": {"HSE06": 0.46, "DD-PBE0": 0.46, "r²SCAN": 0.34, "PBEsol": 0.33, "PBEsol on the mesh": 0.33}, "principal_values_in_HSE06_MHz": [-11.2, -10.8, -9.61], "axis_of_b_in_HSE06": "-0.02 -0.39 0.92", "quadrupole_coupling_eQVzz/h_MHz": {"HSE06": 9.65, "DD-PBE0": 9.64, "r²SCAN": 8.92, "PBEsol": 8.14, "PBEsol on the mesh": 8.08}, "η_in_HSE06": 0.61}, {"nucleus": "¹⁴N", "count": 2, "place_Å": "-2.29 -4.96 -1.66", "from_the_nearest_atom_with_the_most_spin_Å": 2.79, "neighbours": "4 Al at 1.85 to 1.90 Å", "spin_on_each_atom": {"HSE06": 0.062, "DD-PBE0": 0.063, "r²SCAN": 0.069, "PBEsol": 0.076, "PBEsol on the mesh": 0.073}, "spin_in_its_sphere_in_HSE06": {"s": 0.002, "p": 0.047}, "isotropic_a_MHz": {"HSE06": 1.97, "DD-PBE0": 1.91, "r²SCAN": 2.57, "PBEsol": 1.19, "PBEsol on the mesh": 1.13}, "core's_part_of_a_in_HSE06_MHz": -1.71, "axial_b_MHz": {"HSE06": 1.8, "DD-PBE0": 1.81, "r²SCAN": 1.99, "PBEsol": 2.02, "PBEsol on the mesh": 1.96}, "principal_values_in_HSE06_MHz": [5.57, 0.18, 0.16], "axis_of_b_in_HSE06": "0.56 0.83 -0.04", "quadrupole_coupling_eQVzz/h_MHz": {"HSE06": 0.14, "DD-PBE0": 0.14, "r²SCAN": 0.16, "PBEsol": 0.18, "PBEsol on the mesh": 0.14}, "η_in_HSE06": 0.99}, {"nucleus": "¹⁴N", "count": 2, "place_Å": "-3.86 3.20 -1.65", "from_the_nearest_atom_with_the_most_spin_Å": 2.79, "neighbours": "4 Al at 1.86 to 1.90 Å", "spin_on_each_atom": {"HSE06": 0.057, "DD-PBE0": 0.058, "r²SCAN": 0.063, "PBEsol": 0.065, "PBEsol on the mesh": 0.063}, "spin_in_its_sphere_in_HSE06": {"s": 0.002, "p": 0.043}, "isotropic_a_MHz": {"HSE06": 1.91, "DD-PBE0": 1.85, "r²SCAN": 2.42, "PBEsol": 1.02, "PBEsol on the mesh": 0.98}, "core's_part_of_a_in_HSE06_MHz": -1.57, "axial_b_MHz": {"HSE06": 1.66, "DD-PBE0": 1.66, "r²SCAN": 1.81, "PBEsol": 1.71, "PBEsol on the mesh": 1.68}, "principal_values_in_HSE06_MHz": [5.22, 0.26, 0.24], "axis_of_b_in_HSE06": "-0.45 0.89 0.04", "quadrupole_coupling_eQVzz/h_MHz": {"HSE06": 0.14, "DD-PBE0": 0.14, "r²SCAN": 0.15, "PBEsol": 0.12, "PBEsol on the mesh": 0.1}, "η_in_HSE06": 0.92}], "agreement_between_methods": {"about": "Each is against HSE06. The overlap is 1 − Σ|s − s′|/Σ(|s| + |s′|) over all atoms, and is 1 where their spins are the same. The counts and the mean are over the shells above that have a principal value of 5 MHz or more in HSE06, and the mean is of the changes' sizes, in the principal value whose axis lies nearest to that of HSE06's largest. DD-PBE0 has nearly HSE06's share of exact exchange in this host, so their agreement is little test.", "DD-PBE0": {"overlap_of_the_atoms'_spins": 1.0, "shells_with_the_same_sign_of_a": "7 of 7", "same_strongest_shell": true, "mean_change_in_the_largest_principal_value_percent": 1}, "r²SCAN": {"overlap_of_the_atoms'_spins": 0.94, "shells_with_the_same_sign_of_a": "7 of 7", "same_strongest_shell": true, "mean_change_in_the_largest_principal_value_percent": 14}, "PBEsol": {"overlap_of_the_atoms'_spins": 0.79, "shells_with_the_same_sign_of_a": "6 of 7", "same_strongest_shell": true, "mean_change_in_the_largest_principal_value_percent": 33}}, "host_crystal": {"space_group": "P6_3mc", "primitive_cell_Å": ["3.1071 0.0000 0.0000", "-1.5536 2.6908 0.0000", "0.0000 0.0000 4.9789"], "supercell_matrix": [[-4, 0, 0], [1, -2, 2], [2, 5, 0]], "nearest_image_Å": 12.4}, "run_times": ["a rough start in PBEsol or PBEsol+U, an HSE06 relaxation, and the couplings in HSE06 and then in the three other methods, and in PBEsol on a mesh, in VASP (160 atoms): 3,472 s on 16 vCPUs (AMD EPYC)."]}